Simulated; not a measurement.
{"formula": "Nb2Fe3Al", "space_group": "P6_3/mmc", "property": "magnetocrystalline anisotropy and orbital moments", "method": {"name": "r²SCAN with spin–orbit coupling, in the projected form, by second variation, summed by tetrahedra, without the spins' canting", "program": "dft", "known_error": "On 20 ferromagnetic metals in our tests, given their measured structures and orders, it had the measured easy direction for 16 and the anisotropy constant within a factor of two for 10, but another order can reverse its sign. r²SCAN has no unique form for spins that can tilt. On 60 random magnets with small cells, in the DFT code but with smearing, older PAW data and coarser k-meshes, the spin–orbit part in its multicollinear form, which we trust less, differed from the projected form's by a median of 21%, and had the other sign for 6."}, "notes": ["The anisotropy is for 0 K, and includes the dipolar energy. We haven't tested the orbital moments against measurements.", "The remaining notes are on the crystal's structure and ground state.", "r²SCAN can give a metal moments that are too large, or that the real one lacks, and can choose the wrong order."], "structure": {"cell": {"a": 4.872, "c": 8.106}, "sites": [["Nb", "4f", "1/3", "2/3", 0.0627], ["Fe", "6h", 0.8284, 0.6568, 0.25], ["Al", "2a", 0, 0, 0]], "relaxed_in": "r²SCAN", "starting_structure": "a calculated one, made by putting other elements into a structure from the Materials Project or the Crystallography Open Database and relaxing it with the learned potential PET-OMat"}, "values": {"anisotropy_constant_MJ_per_m3": 0.99, "anisotropy_energy_meV_per_magnetic_atom": 0.17, "easy_axis": "c", "direction_is_clear_of_the_k_point_error": true, "orbital_moments_μB": {"spins along c": {"Nb": 0.001, "Fe": 0.047}, "spins along a": {"Nb": -0.008, "Fe": 0.051}}}, "ground_state": {"method": "r²SCAN", "program": "dft", "energy_above_hull_meV_per_atom": 0, "magnetic_order": "antiferromagnetic"}, "notes_on_the_results": {"notes": ["In the calculated order, spins are parallel out to 4.22 Å, and opposed in all of the Fe–Fe pairs at 4.30 Å and in none at 4.87 Å. The real crystal's pattern can be another.", "Spin–orbit coupling is added to the collinear state by second variation. In r²SCAN the spin moments within atomic spheres are Nb ±0.26, Fe ±2.29 μB.", "The easy axis is c. Spins at right angles to it, along a, cost 0.172 meV per magnetic atom more, so K = 0.99 MJ/m³, to within about 0.11 from the k-points and how they are summed.", "In meV per magnetic atom, the energy along a less that along c is made of +0.223 from spin–orbit coupling in second variation with smearing, +0.038 from removing the smearing and −0.089 from the dipolar fields between the atoms (without a sample's shape). Half the change in each element's spin–orbit energy is Nb +0.079, Fe +0.135, Al +0.000. That splits what two elements cause together equally between them, and would add up to the first part if second order were exact.", "Orbital moments are means over a site's atoms, projected on orthogonalised (Löwdin) atomic orbitals, in second variation, and positive where parallel to the atom's spin.", "The dipolar part is summed over the spin density of the run without spin–orbit coupling. It leaves out each atom's field on itself, taking an atom to be all the points that lie nearest to it. With touching spheres as the atoms, it would be −0.087 meV per magnetic atom, in place of −0.089.", "In its projected form, r²SCAN sees the spin density only along the direction that is being tested, so a tilt of the spins away from that direction has no exchange field. Symmetry lets the spins cant when they lie along some of these directions. The projected form leaves out the energy of that canting, which can exceed the whole anisotropy, and reverse its sign.", "The finest k-mesh has 8,640 points. The directions' energies are summed on it by tetrahedra, which have no smearing but converge more slowly with the k-mesh. The density, the spin and orbital moments and the elements' shares have a Gaussian smearing of 0.1 eV. The PAW data and the cutoff, of 561 eV, are the defaults of the DFT code."]}, "run_times": {"this_property": ["r²SCAN single point (12 atoms, 320 k-points, spin-polarised): 76 s on 4 vCPUs (Intel Xeon).", "NumPy and SciPy, dipolar sum over the spin density: 12 s on 4 vCPUs (Intel Xeon).", "r²SCAN single point with force-theorem magnetic anisotropy, continued from the converged state, 2 runs (12 atoms, 320 k-points, spin-polarised): 12 min (2,560-point k-mesh for the non-self-consistent bands) and 25 min (8,640-point k-mesh for the non-self-consistent bands) on 4 vCPUs (Intel Xeon).", "Together these used 2.5 vCPU-hours."]}}